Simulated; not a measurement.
{"formula": "BiGa3(BO3)4", "space_group": "R32", "property": "infrared spectrum", "method": {"name": "r²SCAN, from the harmonic vibrations at Γ and the Born charges", "program": "dft", "known_error": "In our tests of r²SCAN on 200 measured infrared and Raman lines of 41 crystals, half of the frequencies were within 1.6% and nine in ten within 7%, soft ones worst, but no intensity was compared with a measurement."}, "notes": ["By symmetry, the optical modes are 7A1, seen in Raman spectra alone; 12A2, seen in infrared spectra alone; and 19E, seen in both Raman and infrared spectra.", "Only a few kinds of bond are examined in naming a mode's motion, so it may also stretch others.", "The lines are at their harmonic, transverse frequencies. Stability away from Γ wasn't calculated. Intensities are areas, averaged over directions and for a mole of the formula as it's written. A relative one has the largest as 100, and is null where symmetry forbids the line. Brackets give the direction of the field that is absorbed. Only the main shares of the kinetic energy are given.", "The values leave out spin–orbit coupling.", "The remaining notes are on the crystal's structure and ground state.", "With spin–orbit coupling a gap in r²SCAN is usually too narrow, so it needn't be nearer the real one than the gap without."], "caution": "Some of these results are doubtful; see the notes after them.", "values": {"infrared_active_lines": 31, "strongest_line_cm-1": 1222, "its_intensity_km_per_mol": 4954, "total_intensity_km_per_mol": 18598, "highest_polar_longitudinal_frequency_cm-1": 1428, "lines": [{"frequency_cm-1": 51, "symmetry": "A2 (∥ c)", "relative_intensity": 0, "raman_active": false, "kinetic_energy": "Bi 41%, O 37%, Ga 19%"}, {"frequency_cm-1": 86, "symmetry": "E (⊥ c)", "relative_intensity": 2, "raman_active": true, "kinetic_energy": "Bi 57%, Ga 22%, O 18%"}, {"frequency_cm-1": 135, "symmetry": "A2 (∥ c)", "relative_intensity": 5, "raman_active": false, "kinetic_energy": "O 55%, Bi 21%, Ga 19%"}, {"frequency_cm-1": 162, "symmetry": "E (⊥ c)", "relative_intensity": 0, "raman_active": true, "kinetic_energy": "Ga 63%, O 29%"}, {"frequency_cm-1": 174, "symmetry": "A2 (∥ c)", "relative_intensity": 1, "raman_active": false, "kinetic_energy": "Ga 50%, O 47%"}, {"frequency_cm-1": 182, "symmetry": "A1", "relative_intensity": null, "raman_active": true, "kinetic_energy": "Ga 67%, O 26%"}, {"frequency_cm-1": 195, "symmetry": "A2 (∥ c)", "relative_intensity": 0, "raman_active": false, "kinetic_energy": "O 80%", "motion": "turns BO₃ groups"}, {"frequency_cm-1": 197, "symmetry": "E (⊥ c)", "relative_intensity": 0, "raman_active": true, "kinetic_energy": "O 78%, Ga 16%", "motion": "turns BO₃ groups"}, {"frequency_cm-1": 219, "symmetry": "E (⊥ c)", "relative_intensity": 3, "raman_active": true, "kinetic_energy": "Ga 51%, O 40%"}, {"frequency_cm-1": 248, "symmetry": "A2 (∥ c)", "relative_intensity": 13, "raman_active": false, "kinetic_energy": "O 63%, Ga 27%"}, {"frequency_cm-1": 258, "symmetry": "E (⊥ c)", "relative_intensity": 6, "raman_active": true, "kinetic_energy": "O 63%, Ga 31%"}, {"frequency_cm-1": 261, "symmetry": "A2 (∥ c)", "relative_intensity": 6, "raman_active": false, "kinetic_energy": "O 69%, Ga 23%"}, {"frequency_cm-1": 276, "symmetry": "E (⊥ c)", "relative_intensity": 18, "raman_active": true, "kinetic_energy": "O 68%, Ga 27%"}, {"frequency_cm-1": 290, "symmetry": "A1", "relative_intensity": null, "raman_active": true, "kinetic_energy": "O 76%, Ga 22%"}, {"frequency_cm-1": 316, "symmetry": "E (⊥ c)", "relative_intensity": 29, "raman_active": true, "kinetic_energy": "O 80%"}, {"frequency_cm-1": 365, "symmetry": "E (⊥ c)", "relative_intensity": 0, "raman_active": true, "kinetic_energy": "O 90%", "motion": "turns BO₃ groups"}, {"frequency_cm-1": 391, "symmetry": "E (⊥ c)", "relative_intensity": 17, "raman_active": true, "kinetic_energy": "O 72%, Ga 18%", "motion": "stretches Ga–O"}, {"frequency_cm-1": 393, "symmetry": "A2 (∥ c)", "relative_intensity": 3, "raman_active": false, "kinetic_energy": "O 78%", "motion": "turns BO₃ groups"}, {"frequency_cm-1": 405, "symmetry": "E (⊥ c)", "relative_intensity": 5, "raman_active": true, "kinetic_energy": "O 74%, B 15%", "motion": "stretches Ga–O"}, {"frequency_cm-1": 427, "symmetry": "A2 (∥ c)", "relative_intensity": 0, "raman_active": false, "kinetic_energy": "O 71%, B 22%", "motion": "shifts BO₃ groups"}, {"frequency_cm-1": 461, "symmetry": "E (⊥ c)", "relative_intensity": 0, "raman_active": true, "kinetic_energy": "O 81%", "motion": "stretches Ga–O"}, {"frequency_cm-1": 487, "symmetry": "A1", "relative_intensity": null, "raman_active": true, "kinetic_energy": "O 78%", "motion": "stretches Ga–O"}, {"frequency_cm-1": 587, "symmetry": "E (⊥ c)", "relative_intensity": 1, "raman_active": true, "kinetic_energy": "O 90%", "motion": "bends BO₃ groups"}, {"frequency_cm-1": 636, "symmetry": "A2 (∥ c)", "relative_intensity": 0, "raman_active": false, "kinetic_energy": "O 88%", "motion": "bends BO₃ groups"}, {"frequency_cm-1": 638, "symmetry": "A1", "relative_intensity": null, "raman_active": true, "kinetic_energy": "O 94%", "motion": "bends BO₃ groups"}, {"frequency_cm-1": 641, "symmetry": "E (⊥ c)", "relative_intensity": 0, "raman_active": true, "kinetic_energy": "O 87%", "motion": "bends BO₃ groups"}, {"frequency_cm-1": 676, "symmetry": "E (⊥ c)", "relative_intensity": 5, "raman_active": true, "kinetic_energy": "O 81%, B 18%", "motion": "bends BO₃ groups"}, {"frequency_cm-1": 681, "symmetry": "A2 (∥ c)", "relative_intensity": 24, "raman_active": false, "kinetic_energy": "B 74%, O 25%", "motion": "bends BO₃ groups"}, {"frequency_cm-1": 732, "symmetry": "E (⊥ c)", "relative_intensity": 3, "raman_active": true, "kinetic_energy": "B 61%, O 38%", "motion": "bends BO₃ groups"}, {"frequency_cm-1": 758, "symmetry": "A2 (∥ c)", "relative_intensity": 5, "raman_active": false, "kinetic_energy": "B 70%, O 30%", "motion": "bends BO₃ groups"}, {"frequency_cm-1": 952, "symmetry": "A1", "relative_intensity": null, "raman_active": true, "kinetic_energy": "O 99%", "motion": "stretches B–O symmetrically"}, {"frequency_cm-1": 975, "symmetry": "E (⊥ c)", "relative_intensity": 3, "raman_active": true, "kinetic_energy": "O 98%", "motion": "stretches B–O symmetrically"}, {"frequency_cm-1": 1002, "symmetry": "A1", "relative_intensity": null, "raman_active": true, "kinetic_energy": "O 99%", "motion": "stretches B–O symmetrically"}, {"frequency_cm-1": 1222, "symmetry": "E (⊥ c)", "relative_intensity": 100, "raman_active": true, "kinetic_energy": "B 74%, O 25%", "motion": "stretches B–O antisymmetrically"}, {"frequency_cm-1": 1257, "symmetry": "E (⊥ c)", "relative_intensity": 25, "raman_active": true, "kinetic_energy": "B 69%, O 31%", "motion": "stretches B–O antisymmetrically"}, {"frequency_cm-1": 1272, "symmetry": "A1", "relative_intensity": null, "raman_active": true, "kinetic_energy": "B 72%, O 28%", "motion": "stretches B–O antisymmetrically"}, {"frequency_cm-1": 1287, "symmetry": "A2 (∥ c)", "relative_intensity": 0, "raman_active": false, "kinetic_energy": "B 73%, O 27%", "motion": "stretches B–O antisymmetrically"}, {"frequency_cm-1": 1314, "symmetry": "E (⊥ c)", "relative_intensity": 97, "raman_active": true, "kinetic_energy": "B 72%, O 28%", "motion": "stretches B–O antisymmetrically"}]}, "structure": {"cell": {"a": 9.512, "c": 7.479}, "sites": [["Bi", "3a", 0, 0, 0], ["Ga", "9d", 0.5529, 0, 0], ["B", "3b", 0, 0, 0.5], ["B", "9e", 0.4455, 0, 0.5], ["O", "9e", 0.5905, 0, 0.5], ["O", "9e", 0.8545, 0, 0.5], ["O", "18f", 0.0285, 0.2165, 0.1867]], "relaxed_in": "r²SCAN", "starting_structure": "a calculated one from the Alexandria database"}, "ground_state": {"method": "r²SCAN", "program": "dft", "energy_above_hull_meV_per_atom": 8, "magnetic_order": "none"}, "notes_on_the_results": {"notes": ["The second strongest line, at 1314 cm⁻¹, is 97% as strong as the strongest, so a small error could make them change places.", "The Born charges, as means over directions and each element's atoms, are 4.58 for Bi, 3.50 for Ga, 2.27 for B and −2.01 for O. A line's dipole needn't follow from the mean Born charges, since their principal values run from 0.85 to 3.44 for B and from −2.89 to −1.05 for O.", "The remaining notes are on the crystal's structure and ground state.", "Without spin–orbit coupling, a wide gap in r²SCAN of an oxide of Bi is typically within about 10% of the measured edge of absorption."]}, "run_times": {"this_property": ["r²SCAN DFPT Γ-point phonons, permittivity and Born charges with their ground state (20 atoms, 54 k-points, further k-points of its own for the field's response): 38 s on 16 vCPUs (AMD EPYC)."]}}